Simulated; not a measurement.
{"formula": "NH4TcO4", "space_group": "I4_1/a", "property": "lattice thermal conductivity", "of": {"temperature_K": 300}, "method": {"name": "the phonons' Boltzmann equation with three-phonon, four-phonon and isotope scattering, and wave-like tunnelling between branches, on forces from r²SCAN+rVV10", "program": "The DFT code, phono3py 4.13 and FourPhonon 1.3, with our own scripts for the force constants", "known_error": "In our tests near 300 K, some in PBEsol, crystals that were too anharmonic for this method or had imaginary modes came out at 0.3 to 4 times the measured value."}, "notes": ["Tc is taken as one isotope, and the defects that radioactive decay leaves in a real crystal, which lower its conductivity, are left out.", "Wavevectors q are in the reciprocal axes of the conventional cell.", "The remaining notes are on the crystal's structure and ground state.", "In a crystal of molecules, the gap in r²SCAN+rVV10 was typically 35 to 45% narrower than by G₀W₀ in our tests."], "caution": "Some of these results are doubtful; see the notes after them.", "values": {"conductivity_W_per_m_K": null}, "structure": {"origin_choice": 2, "cell": {"a": 5.692, "c": 12.951}, "sites": [["N", "4a", 0, 0.25, 0.125], ["H", "16f", 0.1119, 0.1532, 0.1701], ["Tc", "4b", 0, 0.25, 0.625], ["O", "16f", 0.1195, 0.0348, 0.7013]], "relaxed_in": "r²SCAN+rVV10", "starting_structure": "a measured one from the Crystallography Open Database"}, "ground_state": {"method": "r²SCAN+rVV10", "program": "dft", "energy_above_hull_meV_per_atom": 97, "magnetic_order": "none"}, "notes_on_the_results": {"notes": ["The conductivity isn't settled, since at 300 K the calculated widths of its phonons are on average 86.5% of their frequencies, counting none as over 100%, and we trust this perturbation theory only up to 8%. Without four-phonon scattering, whose calculated rates are unsure once they are so high, the mean width would be 10.7%. The fitted force constants give no imaginary phonon.", "Much of the heat would pass by tunnelling between modes, which this method overestimates in a crystal of weakly bound layers, chains or molecules. The solution itself came to 2.88 W/(m K), as a mean over directions. That and the figures below may be far off, and count as no values. In our tests, crystals that were too anharmonic mostly came out at 0.4 to 0.9 times their measured conductivities, but CuI at 4 times. The force constants were fitted to the forces in 70 randomly displaced supercells, with Born charges found by perturbation theory with r²SCAN.", "By direction, the solution came to 2.95 W/(m K) in the plane of a and b, and 2.75 along c. The lowest isn't settled, since much of it is tunnelling between modes, which this method overestimates across weakly bound layers or chains. The middle principal value, 2.95, may be too high, since 98% of it is tunnelling between modes, which this method overestimates across weakly bound chains or molecules.", "The heat capacity is 2.15 MJ/(m³ K). In displacements as large as classical thermal motion's, the cubic forces are 15% of the harmonic ones. The strongest bonds set that figure, which says little of a loosely held atom. Over all the modes, most of which carry little heat, the phonons' widths are on average 86.5% of their frequencies, and would be 10.7% without four-phonon scattering. Four-phonon collisions make 86% of the scattering of those that carry the heat.", "Half of the heat is carried by phonons below 40 cm⁻¹, and nine tenths below 908, in a spectrum that reaches 3406 and whose widest gap runs from 1731 to 3301. Half is carried by free paths of over 0.51 nm, in modes that hold 0.78% of the heat capacity. Half is carried by phonons that are faster than 2.0 km/s, and half by those that live longer than 0.43 ps. These medians follow whichever modes still carry the heat, so more scattering can raise them.", "By frequency, in steps of 100 cm⁻¹ from zero, the shares of the heat are 73, 12, 1, 1, 0, 0, 0, 0, 1 and 13%. By branch, counted from the lowest at each wavevector, the first 6 carry 12, 16, 36, 2, 2 and 4%, and the other 54 together 29%.", "These are the 8 modes with the largest shares of the heat on this mesh of 294 wavevectors, each with its number of equivalent wavevectors, its frequency, speed and lifetime, and their joint share: branch 3 at q = (0, 0, 1/3), ×2, 29 cm⁻¹, 3.2 km/s, 3.9 ps, 21.0%; branch 3 at q = (1/7, 0, 0), ×4, 32 cm⁻¹, 3.5 km/s, 0.44 ps, 5.5%; branch 2 at q = (1/7, 0, 1/3), ×8, 27 cm⁻¹, 2.2 km/s, 0.48 ps, 4.3%; branch 2 at q = (1/7, 0, 0), ×4, 21 cm⁻¹, 2.5 km/s, 0.56 ps, 3.7%; branch 1 at q = (1/7, 0, 0), ×4, 18 cm⁻¹, 2.1 km/s, 0.64 ps, 2.9%; branch 3 at q = (1/7, 1/7, 0), ×4, 44 cm⁻¹, 2.6 km/s, 0.43 ps, 2.6%; branch 1 at q = (1/7, 0, 1/3), ×8, 23 cm⁻¹, 1.6 km/s, 0.50 ps, 2.3%; branch 3 at q = (1/7, 0, 1/3), ×8, 40 cm⁻¹, 2.4 km/s, 0.16 ps, 1.6%. The modes nearest Γ also stand for the longer waves that the mesh misses, so their shares, and those of the lowest frequencies, depend on the mesh. The four-phonon rates are sampled at random, so the lifetime and share of a mode that is scattered mostly that way can be far off.", "It would be 21% higher without four-phonon scattering, the same with one isotope of each element, and the same by relaxation times. Tunnelling between modes gives 98% of it, or 2.8 W/(m K), which is left out of the shares of the heat above. In grains of 100 nm, whose walls scatter every phonon, it is 2.88 W/(m K), or 100% as much. That includes 2.8 W/(m K) of tunnelling, which was calculated again with the walls' scattering added to the modes' widths. Of the heat in those grains, tunnelling aside, half is carried below 40 cm⁻¹ and nine tenths below 910, and the lowest three branches carry 63%. Tunnelling isn't calculated again for the mean values without four-phonon scattering and with one isotope of each element, but is held at 2.8 W/(m K).", "By the fitted force constants, the lowest optical mode at Γ is 67 cm⁻¹, moving the atoms mostly perpendicular to c, with 48% of its kinetic energy on Tc, 35% on O and 10% on N; and the lowest mode of the waves that double the cell, at the zone-boundary point q = (0, 0, 1), is 31 cm⁻¹, moving the atoms mostly perpendicular to c, with 49% of its kinetic energy on Tc and 41% on O. Under 40 cm⁻¹ the fit can be off by tens of cm⁻¹, and can hide a weak instability. A mode can be low because its atoms are heavy, so these shares needn't show which atom is held most loosely.", "At 300 K its phonons are strongly damped. Heat then also shifts their frequencies, which is left out, and can change the value by a third or more. The widths and the four-phonon share may be too high, and the conductivity too low, since the crystal has stiff bonds, with phonons up to 3406 cm⁻¹, and where such bonds swing, as in a molecular ion, this method can overstate four-phonon scattering. Hydrogen's zero-point motion is large, and its effect on the force constants is left out. In our test, r²SCAN gave LiH 1.5 times its measured conductivity, and NaH 3 times a pressed pellet's.", "A separate calculation of its harmonic spectrum, by frozen waves, found no imaginary mode at its own wavevectors.", "The remaining notes are on the crystal's structure and ground state.", "Its volume ends 5% smaller than in the measured structure from which it began. The calculation leaves out thermal and zero-point expansion."]}, "run_times": {"this_property": ["Drawing of randomly displaced supercells: 2 s on 4 vCPUs (Intel Xeon).", "r²SCAN+rVV10 single point, 70 runs: from 6 s (60 atoms, 6 k-points) to 23 s (100 atoms, 9 k-points) on 16 vCPUs, summing to 13 min.", "r²SCAN+rVV10 single point, 4 runs (60 atoms, 4 k-points): 11 to 13 s each on 4 vCPUs (Intel Xeon), summing to 48 s.", "r²SCAN DFPT permittivity and Born charges with their ground state (20 atoms, 4×4×4 k-mesh, further k-points of its own for the field's response): 11 s on 16 vCPUs (Intel Xeon).", "phono3py and FourPhonon, phonon Boltzmann transport with three-phonon scattering and randomly sampled four-phonon processes, after a fit of force constants to given forces (20 atoms, 294 three-phonon q-points): 3.1 min on 16 vCPUs (AMD EPYC).", "Together these used 4.3 vCPU-hours."]}}